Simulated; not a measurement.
{"formula": "Au3Sb", "space_group": "Pmmn", "property": "Bader charges", "method": {"name": "r²SCAN, with Bader's analysis of the density", "program": "our DFT code", "known_error": "In our tests on over 100 crystals, our DFT code's and VASP's mean charges of an element differed by 0.01 e in the median, and by about 0.3 e at most, in perchlorates, where our DFT code's match a calculation with all the electrons."}, "notes": ["Sites are numbered by element in the order of the structure's list, and are given only where an element's atoms differ by 0.05 e or more.", "A Bader charge is not an oxidation state: in a salt it's usually smaller, and in an alloy it also counts how the atoms share the space.", "Our own script averages the atoms' charges, and gives any maximum of the density on a bond between two like atoms of a non-metal or metalloid to those atoms.", "Electrons between the atoms, as in an electride, count as an atom's unless the density has a maximum there.", "The values leave out spin–orbit coupling."], "caution": "The crystal's structure or ground state is in some doubt; see the notes after the results.", "values": {"mean_charges_e": {"Au": -0.22, "Sb": 0.66}, "charges_of_unlike_sites_e": {"Au1": -0.35, "Au2": -0.16}, "mean_basin_volumes_Å3": {"Au": 20.5, "Sb": 20.7}}, "structure": {"origin_choice": 2, "cell": {"a": 3.82, "b": 5.659, "c": 7.6}, "sites": [["Au", "2a", 0.25, 0.25, 0.1548], ["Au", "4e", 0.25, 0.0018, 0.6317], ["Sb", "2b", 0.25, 0.75, 0.1244]], "relaxed_in": "r²SCAN", "starting_structure": "a calculated one from the Alexandria database"}, "ground_state": {"method": "r²SCAN", "program": "our DFT code", "energy_above_hull_meV_per_atom": 88, "magnetic_order": "none"}, "notes_on_the_results": {"notes": ["The remaining notes are on the crystal's structure and ground state.", "The crystal's relaxation moved far from the starting structure.", "Another structure of this formula, one from Alexandria in space group Pnma, lies 18 meV per atom below the crystal."]}, "run_times": {"this_property": ["Our DFT code, r²SCAN single point with Bader charges (8 atoms, 550 k-points): 38 s on 4 vCPUs (Intel Xeon)."]}}